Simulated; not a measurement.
{"fragment": "Al", "formula": "Al", "covered_by": "AlCl*, 5 in the cell, or 4.9 a nm²", "face": "RhAl(110)", "about": "Part of a network of reactions for the thermal atomic layer deposition of RhAl on itself. The slab was cut from the crystal at rev-vdW-DF2's lattice (a = 2.990 Å), and is 6.4 Å thick, with its lowest 50% of atoms held and Al and Rh outermost. In rev-vdW-DF2 it had the lowest surface energy of 8 endings of 5 low-index faces that aren't polar, each in its smallest cell, at chemical potentials midway between those of the film's equilibria with its two neighbouring solids. In rev-vdW-DF2's tests of this slab with Cl, CO and an adatom, a finer k-mesh than the energies' moved an energy of adsorption by up to 0.04 eV (2.3%), a wider cell (where the site was the same) by 0.009 eV (0.5%), and more held layers by 0.06 eV (3.7%), where the percentages are of those energies' mean size.", "method": "Plane-wave PAW DFT in our DFT code. rev-vdW-DF2 made the structures and vibrations, from starts that learned potentials proposed, and r²SCAN+rVV10, optB88-vdW and RPBE are single points on those structures. optB88-vdW is close kin to rev-vdW-DF2, so their agreement shows little. RPBE has no dispersion, so it binds large fragments too weakly, to the slab and to each other. A star marks what is adsorbed. Energies are electronic, with no zero-point energy unless they say so. PET-MAD ran with D3 dispersion. The slab is Al32Rh32, with its lowest 32 atoms held, in a cell of 1.01 nm² by 22.5 Å, with a dipole correction. Its k-mesh is 2×2 shifted for structures and 3×3 for energies, which are extrapolated from a Gaussian smearing of 0.2 eV. Each energy had a search for lower electronic states. rev-vdW-DF2's also tested for a magnet, and the other methods have spin only where it found one. In a bond or a structure the slab's atoms are marked (s) and the layer's (l), and z is from the slab's highest atom under the layer alone. Atoms count as bonded within 1.22 times the sum of their covalent radii plus 0.1 Å, and hollows of different stacking aren't told apart. Wavenumbers are with the slab held still, so by the reduced mass the stretch of a bond to one of its atoms is too low, by up to about half where that atom is much the lighter. The layer is held still too, so the stretch of a heavy atom's bond to one of its light atoms can be several times too low. The layer's copies are spectators, and whatever the equation names is added to them. Every structure has that same count, which stay whole on the slab but are arranged anew, and its energy is taken against the layer alone, as its own search arranged it, which needn't be the lowest way. What is added can squeeze the spectators into the rest of a small cell, which can cost more than on a wide face at this coverage. Only a metal atom that is added, bare or in a complex, may bond to spectators, and not if one of its ligands is their like. Any other bond to one counts as another species, and so as another step. Whether such a layer would form, or last at a process's temperature, isn't tested here.", "the_layer_alone_in_rev-vdW-DF2": {"copies_by_their_bonds": {"Al to 2 Al and 2 Rh": 5}, "contacts_of_bonding_length_between_copies": {"Al–Cl": 1, "Al–Al": 1}}, "known_errors": ["Against 9 binding energies of H, O and small molecules on Ru, Rh and Ir, derived from measurements, the mean absolute error was 0.33 eV (29% of the mean size) in rev-vdW-DF2, 0.49 (43%) in r²SCAN+rVV10, 0.33 (29%) in optB88-vdW and 0.29 (25%) in RPBE. In rev-vdW-DF2, all of them were too strong. RPBE's error is mostly that of NH₃ and two alkanes, which it binds too weakly or not at all. In rev-vdW-DF2, 7 differences between them of over 0.2 eV (0.61 on average) were 25% off, and 100% had the right sign. So rev-vdW-DF2 missed our pass mark (0.2 eV and 25%, with differences under 50% off and 85% right in sign). Trends between faces are barely tested. No measured case had a halogen, a precursor or a large ligand, or was on Mo or a compound.", "That check is of clean faces. Among spectators only two values were checked, water's binding among O on Ru and CO's barrier to burning among O on Rh (with 0.44 of a layer, against the measured 0.5), and the mean absolute error was 0.18 eV (20% of the mean size) in rev-vdW-DF2, 0.33 (37%) in r²SCAN+rVV10, 0.18 (21%) in optB88-vdW and 0.27 (30%) in RPBE. These are too few for a pass.", "A lower arrangement may exist. A fragment that is no step's reactant has seldom had such a start.", "Of 161 random states and tops on covered faces, a search twice as long from another seed found one lower by over 0.1 eV for 29 (18%), by 1.12 eV at most, and only a higher one for 25. It found one for 1 of the 2 that had none.", "In 14 random cases with no spin in the narrower cells, VASP's r²SCAN+rVV10 gave the saddles' heights over their two ends within 0.008 eV of this program's on average (1.0% of their mean size), and 0.04 eV at worst."], "search": "The learned potential PET-MAD relaxed 72 starts, and then 48 changes to the lowest. Some were set aside, as a spectator broke up (1 start). Another learned potential relaxed the lowest again. DFT relaxed 5 of the proposed structures.", "reaction": "Al(solid) → Al*", "its_energy_eV": {"covered": {"rev-vdW-DF2": -0.22, "r²SCAN+rVV10": -0.19, "optB88-vdW": -0.22, "RPBE": 0.07, "range": "0.29 eV, 166% of their mean size (0.03 eV without RPBE)", "signs": "differ, but only by RPBE's"}, "clean": {"rev-vdW-DF2": -0.6, "r²SCAN+rVV10": -0.55, "optB88-vdW": -0.64, "RPBE": -0.36}}, "rise_from_the_clean_face_eV": {"rev-vdW-DF2": 0.38, "r²SCAN+rVV10": 0.36, "optB88-vdW": 0.43, "RPBE": 0.43, "range": "0.07 eV, 18% of their mean size (0.07 eV without RPBE)", "signs": "agree"}, "in_rev-vdW-DF2": {"bonded": "Al to 2 Al and 2 Rh; Al to a spectator's Cl; Al to a spectator's Al", "bonded_on_the_clean_face": "Al to 2 Al and 2 Rh", "bonds_to_the_slab_Å": {"Al1–Rh(s)": [2.38, 2.5], "Al1–Al(s)": [2.76, 3.17]}, "bader_charge_e": 1.38, "work_function_eV": {"the_layer_alone": 5.34, "with_it": 4.9}, "wavenumbers_cm-1": "173 202 304", "to_the_nearest_spectators_Å": ["Al1–Cl(l) 2.45", "Al1–Al(l) 3.15", "Al1–Al(l) 4.90"], "structure_Å": "Al1 0.00 0.00 1.79; Al(s) -1.54 0.93 -0.30; Al(s) 2.00 -1.58 -0.09; Rh(s) -0.67 -1.53 -0.06; Rh(s) 1.04 0.87 -0.17; Cl(l) -1.65 1.06 3.25; Al(l) -1.52 -2.76 1.84; Al(l) -1.41 4.70 1.76"}, "run_times": ["a search for a fragment's layers with the learned potential PET-MAD (86 atoms): 1,918 s on 16 vCPUs (AMD EPYC).", "anneals by molecular dynamics, and relaxations with a learned potential, and not DFT (74 atoms): 117 s on one shared H100.", "relaxations with a learned potential, and not DFT, 2 runs (74 to 75 atoms): 1 to 2 s each on one shared H100.", "rev-vdW-DF2 relaxation of a slab in our DFT code, 10 runs (74 to 75 atoms): 36 to 119 s each on 16 vCPUs (AMD EPYC, Intel Xeon).", "rev-vdW-DF2 single point on a slab in our DFT code, with a search for lower electronic states, 4 runs (74 to 75 atoms): 18 to 338 s each on 16 vCPUs (AMD EPYC, Intel Xeon).", "a search for a fragment's poses with the learned potential PET-MAD (65 atoms): 94 s on 16 vCPUs (Intel Xeon).", "a search for a fragment's poses among spectators with the learned potential PET-MAD (75 atoms): 315 s on 16 vCPUs (Intel Xeon).", "r²SCAN+rVV10 single point on a slab in our DFT code, with a search for lower electronic states, 2 runs (74 to 75 atoms): 92 to 96 s each on 16 vCPUs (AMD EPYC).", "optB88-vdW single point on a slab in our DFT code, with a search for lower electronic states, 2 runs (74 to 75 atoms): 27 to 42 s each on 16 vCPUs (AMD EPYC).", "RPBE single point on a slab in our DFT code, with a search for lower electronic states, 2 runs (74 to 75 atoms): 25 to 72 s each on 16 vCPUs (Intel Xeon).", "rev-vdW-DF2 force constants of an adsorbate by finite differences in our DFT code (75 atoms): 56 s on 16 vCPUs (AMD EPYC)."]}